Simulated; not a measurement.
{"formula": "In2ZrCl5F", "space_group": "I4mm", "property": "relaxed structure and formation energy", "method": {"name": "r²SCAN+rVV10", "program": "dft"}, "notes": ["The hull is built from a list of measured and predicted phases of these elements, in the same method. Most of those were relaxed by a learned potential and then loosely by DFT, which in a few left the potential's cell as it was.", "In our tests the cohesive energies of 22 transition metals missed by 0.4 eV per atom on average, and a compound carries its elements' errors in proportion.", "A label such as Cl1 counts that element's sites, in the structure's order.", "Our list of phases has no other structure of this formula, so none was compared.", "The gap of a halide in r²SCAN+rVV10 is typically 25 to 35% too narrow, by our tests."], "caution": "Some of these results are doubtful; see the notes after them.", "values": {"formation_energy_eV_per_atom": -1.901, "energy_above_hull_meV_per_atom": 52, "cohesive_energy_eV_per_atom": 3.98, "band_gap_eV": 2.72, "gap_is_direct": false, "least_direct_gap_eV": 2.9, "density_g_per_cm3": 3.65, "volume_Å3_per_atom": 26.16, "magnetic_order": "none", "dimensions_of_bonding": 3, "is_polar": true, "nearest_neighbours_Å": {"Zr–F": 1.95, "Zr–Cl": 2.48, "In–Cl": 3.27}, "neighbours": {"In": "10 Cl (4 at 3.27, 2 at 3.53 and 4 at 3.62 Å)", "Zr": "1 F at 1.95 Å and 5 Cl at 2.48 Å [ZrFCl₅ octahedron]", "Cl1": "1 Zr at 2.48 Å and 4 In at 3.53 Å", "Cl2": "1 Zr at 2.48 Å and 4 In (2 at 3.27 and 2 at 3.62 Å)", "F": "1 Zr at 1.95 Å"}, "shortest_distances_of_other_pairs_Å": {"In–F": 3.57}, "lowest_mixture_of_other_formulas": [{"formula": "In2ZrCl6", "space_group": "P4/mnc", "share_of_atoms": 0.75, "formation_energy_eV_per_atom": -1.697, "structure_is_by_analogy": true}, {"formula": "ZrF4", "space_group": "P2_1/c", "share_of_atoms": 0.139, "formation_energy_eV_per_atom": -4.088, "structure_is_from": "the Materials Project"}, {"formula": "In7Cl9", "space_group": "Pa-3", "share_of_atoms": 0.099, "formation_energy_eV_per_atom": -1.137, "structure_is_from": "the Materials Project"}, {"formula": "In", "share_of_atoms": 0.012}], "energy_above_that_mixture_meV_per_atom": 52}, "structure": {"cell": {"a": 7.037, "c": 9.509}, "sites": [["In", "4b", 0, 0.5, 0], ["Zr", "2a", 0, 0, 0.2342], ["Cl", "2a", 0, 0, 0.9733], ["Cl", "8c", 0.2491, 0.2491, 0.2233], ["F", "2a", 0, 0, 0.4389]], "relaxed_in": "r²SCAN+rVV10", "before_relaxation": {"source": "a calculated one from the Alexandria database", "space_group": "I4mm", "cell": {"a": 7.258, "c": 10.365}, "sites": [["In", "4b", 0, 0.5, 0], ["Zr", "2a", 0, 0, 0.1963], ["Cl", "2a", 0, 0, 0.9542], ["Cl", "8c", 0.2441, 0.2441, 0.1871], ["F", "2a", 0, 0, 0.387]]}}, "notes_on_the_results": {"notes": ["DFT reaches this structure both by itself and after a learned potential has taken the relaxation's first steps. No distortion of lower symmetry was looked for, except any that an order of spins or orbitals brings, so the crystal may be unstable against one.", "The crystal's relaxation moved far from the starting structure.", "Through its 10 Cl, In shares faces with 6 In and 2 Zr, edges with 2 Zr, and corners with 10 In. Through its 5 Cl and 1 F, Zr shares faces with 4 In, and edges with 4 In.", "The crystal's strongest bonds, judged by their lengths, formed layers before its relaxation, and now form a three-dimensional network. A bond that joins them, In–Cl, has shortened from 4.14 to 3.62 Å.", "The formation energy is relative to fcc In, ω-Zr (lower in r²SCAN+rVV10 than its usual form), Cl₂ molecules and F₂ molecules.", "No moments survive from a start with parallel spins.", "The band gap is indirect, from the zone-boundary point k = (0, 0, 1) to Γ. The least direct gap lies at the zone-boundary point k = (0, 0, 1). Here k is in the reciprocal axes of the conventional cell."], "on_the_method": {"known_error": "On compounds with a large volume per atom in our tests, it missed measured formation enthalpies by 0.06 eV per atom and volumes by 1.7% on average. Its competing phases and elements may have used any of our builds. Put on one zero, their energies agreed within 0.13 meV per atom in nine of ten, but about one magnetic run in fifty ended in another state."}}, "run_times": {"relaxation_and_ground_state": ["The learned potential PET-MAD, first guess at the structure, which DFT may not use (9 atoms): 8 s on 4 vCPUs (AMD EPYC).", "r²SCAN+rVV10 single point, 2 runs (9 atoms, 75 k-points, spin-polarised): 19 to 20 s each on 4 vCPUs (Intel Xeon).", "r²SCAN+rVV10 relaxation, 3 runs (9 atoms): from 9 s (3×3×3 k-mesh, 2 steps) to 28 s (75 k-points, 8 steps) on 4 vCPUs (Intel Xeon), summing to 54 s.", "r²SCAN+rVV10 relaxation (9 atoms, 192 k-points, 2 steps): 9 s on 16 vCPUs (Intel Xeon).", "r²SCAN+rVV10 single point with band energies, 2 runs (9 atoms, 75 k-points): 10 s (bands at 6 k-points) and 18 s (bands at 34 k-points) on 4 vCPUs (Intel Xeon).", "Together these used 11 vCPU-minutes."]}}